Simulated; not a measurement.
{"formula": "BaCa5", "space_group": "Cm", "property": "relaxed structure and formation energy", "method": {"name": "r²SCAN", "program": "dft", "known_error": "On alloys and other crystals with few anions or none in our tests, it missed measured formation enthalpies by 0.05 eV per atom and volumes by 1.5% on average. Its competing phases and elements may have used any of our builds. Put on one zero, their energies agreed within 0.13 meV per atom in nine of ten, but about one magnetic run in fifty ended in another state."}, "notes": ["A learned potential took the relaxation's first steps, and DFT finished it. No distortion of lower symmetry was looked for, except any that an order of spins or orbitals brings, so the crystal may be unstable against one.", "The hull is built from a list of measured and predicted phases of these elements, in the same method. Most of those were relaxed by a learned potential and then loosely by DFT, which in a few left the potential's cell as it was.", "The states at the Fermi level are averaged over about 0.1 eV.", "A label such as Ca1 counts that element's sites, in the structure's order.", "The formation energy is relative to bcc Ba and fcc Ca."], "caution": "Some of these results are doubtful; see the notes after them.", "values": {"formation_energy_eV_per_atom": 0.005, "energy_above_hull_meV_per_atom": 7, "cohesive_energy_eV_per_atom": 2.07, "band_gap_eV": 0.0, "states_at_fermi_level_per_eV_per_atom": 0.49, "unenhanced_sommerfeld_coefficient_mJ_per_K2_per_mol_of_atoms": 1.15, "density_g_per_cm3": 2.0, "volume_Å3_per_atom": 46.71, "magnetic_order": "ferromagnetic", "kind_of_order_is_decided_in_this_method": true, "net_moment_μB_per_formula_unit": 0.08, "dimensions_of_bonding": 3, "is_polar": true, "nearest_neighbours_Å": {"Ca–Ca": 3.86, "Ba–Ca": 4.01}, "neighbours": {"Ba": "10 Ca at 4.01 to 4.17 Å and 2 Ba at 4.03 Å [anticuboctahedron]", "Ca1": "11 Ca at 3.97 to 4.12 Å and 1 Ba at 4.08 Å [anticuboctahedron]", "Ca2": "10 Ca at 3.86 to 4.08 Å and 2 Ba at 4.17 Å [anticuboctahedron]", "Ca3": "10 Ca at 3.86 to 4.20 Å and 2 Ba at 4.16 Å [anticuboctahedron]", "Ca4": "10 Ca at 3.90 to 4.20 Å and 2 Ba at 4.08 Å [anticuboctahedron]", "Ca5": "9 Ca at 4.00 to 4.13 Å and 3 Ba (1 at 4.01 and 2 at 4.09 Å) [anticuboctahedron]"}, "lowest_mixture_of_other_formulas": [{"formula": "Ca", "share_of_atoms": 0.833}, {"formula": "Ba", "share_of_atoms": 0.167}], "energy_above_that_mixture_meV_per_atom": 5}, "structure": {"cell": {"a": 14.99, "b": 4.029, "c": 9.607, "beta": 104.98}, "sites": [["Ba", "2a", 0, 0, 0], ["Ca", "2a", 0.0515, 0, 0.6033], ["Ca", "2a", 0.3253, 0, 0.6555], ["Ca", "2a", 0.3789, 0, 0.2833], ["Ca", "2a", 0.6665, 0, 0.3387], ["Ca", "2a", 0.7249, 0, 0.941]], "relaxed_in": "r²SCAN", "before_relaxation": {"source": "a calculated one from the Alexandria database", "space_group": "Cm", "cell": {"a": 14.962, "b": 3.963, "c": 9.513, "beta": 105.5}, "sites": [["Ba", "2a", 0, 0, 0], ["Ca", "2a", 0.0555, 0, 0.6078], ["Ca", "2a", 0.3285, 0, 0.6577], ["Ca", "2a", 0.3845, 0, 0.2864], ["Ca", "2a", 0.6689, 0, 0.3413], ["Ca", "2a", 0.727, 0, 0.9431]]}}, "notes_on_the_results": {"notes": ["The crystal lies 7 meV per atom above another structure of this formula, one from Alexandria in space group P-62m. That structure has a formation energy of −0.003 eV per atom and 46.8 Å³ per atom, and is listed with 6 atoms in its primitive cell. On its own mesh of k-points, that structure's gap is zero in r²SCAN.", "DFT often gives a metal weak moments that the real one lacks, so this one's may not be real."]}, "run_times": {"relaxation_and_ground_state": ["The learned potential PET-MAD, first guess at the structure, which DFT may not use (6 atoms): 8 s on 4 vCPUs (AMD EPYC).", "r²SCAN single point, 7 runs (6 atoms): from 18 s (120 k-points, light settings) to 2.6 min (120 k-points, spin-polarised, light settings) on 4 vCPUs (Intel Xeon), summing to 12 min.", "r²SCAN single point, 4 runs (12 atoms, spin-polarised, light settings): from 28 s (72 k-points) to 62 s (75 k-points) on 16 vCPUs, summing to 3.2 min.", "r²SCAN relaxation, 4 runs (6 atoms): from 25 s (144 k-points, 6 steps) to 5.7 min (375 k-points, spin-polarised, 4 steps) on 16 vCPUs (Intel Xeon), summing to 10 min.", "r²SCAN single point with band energies (6 atoms, 375 k-points, bands at 229 k-points, spin-polarised): 85 s on 16 vCPUs (AMD EPYC).", "Together these used 4.7 vCPU-hours."]}}